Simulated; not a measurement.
{"formula": "InGa2UBr8", "space_group": "P2/m", "property": "band gap", "method": {"name": "HSE06, without phonons or spin–orbit coupling", "program": "dft", "known_error": "We have no test on such magnets, and in our tests on four magnetic dioxides of actinides HSE06 missed the measured gap by 0.3 eV on average."}, "notes": ["The least direct gap is taken within one spin.", "Spin–orbit coupling, which is left out, splits the 5f bands of uranium, and may change this gap markedly.", "HSE06 with spin–orbit coupling isn't set up here for magnets.", "Coordinates of k are in the reciprocal axes of the conventional cell.", "The remaining notes are on the crystal's structure and ground state.", "A partly filled 5f shell has several states in r²SCAN, and a calculation can end in one that is up to 0.1 eV per atom above the lowest, with another gap and another ranking of the magnetic orders. In our tests, r²SCAN's volumes for metals with moments on uranium ran from 4% too small to 7% too large.", "r²SCAN puts the filled 5f levels of uranium too high and the empty ones too low, so the real gap may be much wider than r²SCAN's, as it was by 1.5 to 2 eV in our tests of three dioxides.", "r²SCAN+rVV10 can choose the wrong magnetic order, or give one to a crystal that really has none."], "caution": "Some of these results are doubtful; see the notes after them.", "structure": {"cell": {"a": 6.668, "b": 8.41, "c": 7.114, "beta": 91.85}, "sites": [["In", "1a", 0, 0, 0], ["Ga", "2l", 0.5, 0.2403, 0.5], ["U", "1b", 0, 0.5, 0], ["Br", "2m", 0.2101, 0, 0.3108], ["Br", "2n", 0.2472, 0.5, 0.3406], ["Br", "4o", 0.2436, 0.2393, 0.8589]], "relaxed_in": "r²SCAN+rVV10", "starting_structure": "a calculated one from the Alexandria database"}, "values": {"band_gap_eV": 1.04, "gap_type": "indirect", "valence_top_at": "Γ", "conduction_bottom_at": "zone-boundary point k = (0.5, 0, −0.5)", "least_direct_gap_eV": 1.15, "least_direct_gap_at": "zone-boundary point k = (0.5, 0, −0.5)", "band_gap_with_spin_orbit_eV": null}, "ground_state": {"method": "r²SCAN+rVV10", "program": "dft", "energy_above_hull_meV_per_atom": 126, "band_gap_eV": 0.08, "band_gap_with_spin_orbit_eV": 0.0, "magnetic_order": "ferromagnetic", "kind_of_order_is_decided_in_this_method": false}, "notes_on_the_results": {"notes": ["Both edges belong to the majority spin.", "HSE06's state is the lower of two that were found with the d or f orbitals filled differently, by 8 meV per atom.", "The remaining notes are on the crystal's structure and ground state.", "The crystal's relaxation moved far from the starting structure.", "The crystal's strongest bonds, judged by their lengths, formed layers before its relaxation, and now form a three-dimensional network.", "The ground state's moments on uranium are the spins alone, without the orbital moments that spin–orbit coupling brings. The real moments on uranium, and their order, may be quite different, and in many such metals they vanish.", "The magnetic order is undecided, since the lowest states are too close to rank with confidence."]}, "run_times": {"this_property": ["HSE06 single point with band energies, 2 runs (12 atoms, 3×3×3 k-mesh, bands at 8 k-points, spin-polarised): 3.4 to 8.3 min each on 16 vCPUs.", "PBEsol+U single point, 2 runs (12 atoms, 8 k-points, spin-polarised): 6 to 25 s each on 4 vCPUs (AMD EPYC).", "PBEsol+U search for the lowest filling of the orbitals (12 atoms, 8 k-points, spin-polarised, light settings): 46 s on 4 vCPUs (AMD EPYC).", "Together these used 3.2 vCPU-hours."]}}